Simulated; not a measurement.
{"formula": "Sr2Mg(BO3)2", "space_group": "R-3m", "property": "large polarons", "method": {"name": "r²SCAN, by Fröhlich's model and Feynman's solution of it, from the band masses, the Born charges and the vibrations at Γ", "program": "dft", "known_error": "In our tests on six simple semiconductors and halides, the electrons' coupling lay within 20% of the value that follows from measurements in five (listed by Devreese, arXiv:cond-mat/0004497) and was half of it in CuCl (whose measured phonon we took from memory), and holes, edges of d or f bands and compounds of Pb, Bi or Po weren't tested."}, "notes": ["Masses are in electron masses, at the polar phonons' energy from each band edge, and α is the Fröhlich coupling. The model leaves out short-range forces, which can trap a carrier whatever its α.", "The remaining notes are on the crystal's structure and ground state.", "The gap in r²SCAN is typically 20 to 30% too narrow, by our tests."], "caution": "Some of these results are doubtful; see the notes after them.", "structure": {"cell": {"a": 5.189, "c": 15.957}, "sites": [["Sr", "6c", 0, 0, 0.2207], ["Mg", "3a", 0, 0, 0], ["B", "6c", 0, 0, 0.4145], ["O", "18h", 0.1534, 0.8466, 0.5858]], "relaxed_in": "r²SCAN", "starting_structure": "a calculated one from the Open Quantum Materials Database"}, "values": {"electron_frohlich_coupling": null, "electron_polaron_binding_meV": null, "electron_polaron_mass_m_e": null, "hole_frohlich_coupling": null, "hole_polaron_binding_meV": null, "hole_polaron_mass_m_e": null, "mean_longitudinal_polar_phonon_meV": null}, "ground_state": {"method": "r²SCAN", "program": "dft", "energy_above_hull_meV_per_atom": 14, "magnetic_order": "none"}, "notes_on_the_results": {"notes": ["A vibration at Γ is imaginary, at 55i cm⁻¹, so the crystal would distort. That vibration's kinetic energy is 77% O and 16% Sr.", "ε∞ is 3.05. What follows is for the undistorted crystal, and leaves out any vibration that stays imaginary with the long wave's own field. By the others, 1/ε∞ − 1/ε₀, as a mean over directions, is 0.240. The longitudinal polar modes that screen most lie between 29 and 169 meV. One mean stands for them only roughly. Of all this, only ε∞ counts as a value.", "Electrons, at Γ: the conductivity mass is 0.51, and α uses ⟨√m⟩² = 0.53. Summed over the polar modes, α is 2.81, and with a mean phonon of 57 meV the length √(ħ/2mω) is 11.2 Å. The polaron is bound by 167 meV, and its mass is 0.96. None of these numbers for the electrons counts as a value, since the crystal would distort.", "Holes, at Γ: the conductivity mass is 1.2, and α uses ⟨√m⟩² = 1.4. Summed over the polar modes, α is 4.68, and with a mean phonon of 55 meV the length √(ħ/2mω) is 7.1 Å. The polaron is bound by 276 meV, and its mass is 5.7. With the band's anisotropy, the coupling is taken to add to the polaron's mass as α = 5.34 would in a round band. By direction and band, the masses run from about 0.86 to 4.8 or more, so one mass stands for them only roughly. None of these numbers for the holes counts as a value, since the crystal would distort.", "The remaining notes are on the crystal's structure and ground state.", "The crystal lies 14 meV per atom above another structure of this formula, a measured one (COD 2215221) in space group C2/m."]}, "run_times": {"this_property": ["r²SCAN DFPT Γ-point phonons, permittivity and Born charges with their ground state (11 atoms, 108 k-points, further k-points of its own for the field's response): 19 s on 16 vCPUs (Intel Xeon).", "r²SCAN single point with band energies (11 atoms, 108 k-points, bands at 56 k-points): 12 s on 4 vCPUs (Intel Xeon).", "Together these used 5.9 vCPU-minutes."]}}